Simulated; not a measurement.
{"formula": "Sc5AlSn3", "space_group": "P6_3/mcm", "property": "electric field gradients and quadrupole couplings", "method": {"name": "r²SCAN", "program": "dft", "known_error": "In our tests on 74 crystals, none a known magnet or with a U, 83 quadrupole couplings lay typically 10% from the measured ones, but small ones can be far off, and in four salts with nearly degenerate d orbitals Fe's Mössbauer splittings were mostly 1.6 to 3 times too large."}, "notes": ["The gradients are for atoms at rest. Vzz is the tensor's principal value of largest size. A coupling is the size of eQVzz/h, for the isotope's tabulated quadrupole moment Q (Stone, IAEA, INDC(NDS)-0833, 2021). A site's number counts its element's sites in the structure's order.", "Spin–orbit coupling is left out, which can move the gradients at and beside Sn. In our tests it moved some heavy elements' by next to nothing, and Bi's in Bi₂Se₃ by over half.", "The gradients are those of the magnetic state, whose order, uneven filling of the orbitals or slight distortion can give a site a gradient or an asymmetry that the structure's symmetry forbids. Where it makes a site's atoms differ, the largest is given. An NQR line leaves out the hyperfine field of that order, which would split it."], "caution": "Some of these results are doubtful; see the notes after them.", "structure": {"cell": {"a": 8.675, "c": 6.093}, "sites": [["Sc", "4d", "1/3", "2/3", 0], ["Sc", "6g", 0.2696, 0, 0.25], ["Al", "2b", 0, 0, 0], ["Sn", "6g", 0.6176, 0, 0.25]], "relaxed_in": "r²SCAN", "starting_structure": "a calculated one from the Open Quantum Materials Database"}, "values": {"sites": {"Sc1": {"Vzz_1e21_V_per_m2": -0.28, "asymmetry": 0.0, "isotope": "45Sc", "quadrupole_coupling_size_MHz": 1.48, "highest_NQR_line_MHz": 0.317}, "Sc2": {"Vzz_1e21_V_per_m2": 0.92, "asymmetry": 0.1, "isotope": "45Sc", "quadrupole_coupling_size_MHz": 4.88, "highest_NQR_line_MHz": 1.05}, "Al": {"Vzz_1e21_V_per_m2": -0.33, "asymmetry": 0.0, "Vzz_axis": "along c (towards a neighbouring Al)", "isotope": "27Al", "quadrupole_coupling_size_MHz": 1.18, "highest_NQR_line_MHz": 0.354}, "Sn": {"Vzz_1e21_V_per_m2": 8.66, "asymmetry": 1.0}}}, "ground_state": {"method": "r²SCAN", "program": "dft", "energy_above_hull_meV_per_atom": 52, "magnetic_order": "antiferromagnetic", "kind_of_order_is_decided_in_this_method": false}, "notes_on_the_results": {"notes": ["At Al, a coarser mesh of k-points changes the gradient by 9%.", "By Löwdin's projections, Al's p orbital along the axis of Vzz holds 0.77 electrons, and the two across it 0.80 each on average. These counts move charge from anions to cations, so they compare only between sites with like neighbours, and to about 0.03 electron. In our tests an imbalance of under 0.2 electron followed the gradient poorly.", "At Sc1, Sc2 and Sn, a coarser mesh of k-points may change the gradient by up to a quarter, or by 0.04 × 10²¹ V/m² where it is small.", "Where the asymmetry is near 1, Vzz's sign and axis say little.", "The remaining notes are on the crystal's structure and ground state.", "The magnetic order is undecided, since the lowest states are too close to rank with confidence. DFT often gives a metal weak moments that the real one lacks, so this one's may not be real."]}, "run_times": {"this_property": ["r²SCAN single point with electric field gradients, 2 runs (18 atoms, spin-polarised): 1.7 min (288 k-points) and 2.5 min (704 k-points) on 16 vCPUs (AMD EPYC).", "r²SCAN single point (18 atoms, 288 k-points, spin-polarised): 2.2 min on 16 vCPUs (AMD EPYC).", "Together these used 1.7 vCPU-hours."]}}